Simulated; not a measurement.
{"formula": "KFeCrS3", "space_group": "P2_1/m", "property": "band gap", "method": {"name": "HSE06, without phonons or spin–orbit coupling", "program": "dft", "known_error": "In our tests HSE06 and r²SCAN disagreed on which magnets are half-metals, as on Co₂MnSi and Co₂FeSi, and we have no test of one spin's gap against measurement."}, "notes": ["HSE06 exaggerates a metal's splitting of the spins, and can make a half-metal of one that really has no such gap, or no moments.", "The calculation keeps the crystal's symmetry, so it could miss a gap that needs orbitals or charges to order, or atoms to pair.", "The remaining notes are on the crystal's structure and ground state.", "r²SCAN can give a metal moments that are too large, or that the real one lacks, and can choose the wrong order."], "caution": "The crystal's structure or ground state is in some doubt; see the notes after the results.", "values": {"band_gap_eV": 0.0, "gap_of_one_spin_eV": 2.89}, "structure": {"cell": {"a": 8.231, "b": 3.627, "c": 9.086, "beta": 112.68}, "sites": [["K", "2e", 0.2263, 0.25, 0.2437], ["Fe", "2e", 0.0846, 0.25, 0.5999], ["Cr", "2e", 0.6698, 0.25, 0.1478], ["S", "2e", 0.1293, 0.25, 0.8596], ["S", "2e", 0.5288, 0.25, 0.8649], ["S", "2e", 0.7663, 0.25, 0.4473]], "relaxed_in": "r²SCAN", "starting_structure": "a calculated one from the Alexandria database"}, "ground_state": {"method": "r²SCAN", "program": "dft", "energy_above_hull_meV_per_atom": 12, "band_gap_eV": 0.0, "magnetic_order": "ferrimagnetic", "kind_of_order_is_decided_in_this_method": false}, "notes_on_the_results": {"notes": ["The valence and conduction bands overlap, by at least 0.12 eV.", "It is a half-metal in HSE06: the majority spin has a gap of 2.89 eV, with the Fermi level about 1.2 eV above the gap's lower edge.", "In r²SCAN it is a half-metal too.", "The remaining notes are on the crystal's structure and ground state.", "The magnetic order is undecided, since the lowest states are too close to rank with confidence.", "The ground state's bands, in r²SCAN, touch or overlap only slightly, and that functional can close a real gap."]}, "run_times": {"this_property": ["HSE06 single point with band energies, 2 runs (12 atoms, 72 k-points, bands at 10 k-points, spin-polarised): 50 to 92 s each on 16 vCPUs.", "PBEsol+U single point, 6 runs (12 atoms, 12 k-points, spin-polarised): 11 to 18 s each on 4 vCPUs (Intel Xeon), summing to 89 s.", "PBEsol+U search for the lowest filling of the orbitals (12 atoms, 12 k-points, spin-polarised, light settings): 34 s on 4 vCPUs (Intel Xeon).", "Together these used 46 vCPU-minutes."]}}